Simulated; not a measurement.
{"formula": "V2O5", "space_group": "Pmmn", "property": "point defect", "of": {"defect": "Eu on V's site"}, "method": {"name": "r²SCAN+rVV10 supercell at one k-point, searched from several starting structures in PBEsol, corrected for its size, and set against HSE06's band edges", "program": "VASP 6.6.1, with our DFT code for the band edges and the permittivity, and pydefect 0.10.1 for the correction", "known_error": "Levels of a 4f shell weren't checked against measurement, but in r²SCAN Eu's lay 1.1 and 2.9 eV nearer the valence band, in two crystals, than an empirical model of spectra puts them; formation energies were 0.5 eV off for Schottky and Frenkel pairs, nearly all in halides, and a like calculation of neutral oxygen vacancies was 0.8 eV off."}, "notes": ["Charges from +4 to −4 were calculated, in a supercell of 112 atoms whose images lie 11.0 Å apart. There, at one mean-value k-point, away from Γ, VASP relaxed 38 defect structures with PBEsol, and then, with r²SCAN+rVV10, the best at each charge that the defect held. A relaxation stops, often at its first step in the second functional, once it is predicted to gain under 4 meV more in the first or 8 meV in the second, and that gain is counted. One that runs out of steps may have up to 50 meV left. The size correction (after Kumagai and Oba) uses a static permittivity of 5 to 27 by axis.", "Each charge's spin was set by Hund's rule. Only the nearest neighbours are listed, so longer bonds may be left out.", "The remaining notes are on the crystal's structure and ground state.", "A real form can lie above another if it is made at high pressure or temperature. DFT can also misrank two forms, as r²SCAN puts rutile above anatase, and hcp Co above bcc.", "In our tests on thirteen oxides of pentavalent V, the gap in r²SCAN was from 13% narrower than the measured one to 30% wider, and more often wider."], "caution": "Some of these results are doubtful; see the notes after them.", "values": {"stable_charges": null, "transition_levels": null}, "structure": {"origin_choice": 2, "cell": {"a": 3.535, "b": 11.563, "c": 4.222}, "sites": [["V", "4e", 0.25, 0.1018, 0.1119], ["O", "2a", 0.25, 0.25, 0.0065], ["O", "4e", 0.25, 0.1032, 0.4852], ["O", "4e", 0.25, 0.5687, 0.9962]], "relaxed_in": "r²SCAN+rVV10", "starting_structure": "a measured one from the Crystallography Open Database"}, "ground_state": {"method": "r²SCAN+rVV10", "program": "our DFT code", "energy_above_hull_meV_per_atom": 13, "magnetic_order": "none"}, "notes_on_the_results": {"notes": ["The band edges are HSE06's, by our DFT code, 3.3 eV apart. Aligned by the mean electrostatic potential, HSE06's valence-band top lies 0.66 eV below r²SCAN+rVV10's, and its conduction-band bottom 0.59 eV above r²SCAN+rVV10's, whose gap is 2.01 eV with the supercell's settings. Unless it is said below, a deep level stays put while those edges move, so its depth changes by that edge's shift.", "The defect's levels aren't settled, since at a charge of +4, −3 and −4 a run didn't finish or didn't settle.", "The study goes on without counting those runs of the defect, so none of the numbers below is settled. That leaves no calculated state at a charge of −3 and −4, though one there may be stable. It may lie far lower, so any formation energy below may be far too high, and any charge beyond those that were calculated is a guess. As the Fermi level rises through the gap, the defect's charge goes from +2 to +1, then 0, then −2. (+2/+1) lies 0.36 eV above the valence-band top and 2.91 eV below the conduction-band bottom. (+1/0) lies 1.18 eV above the valence-band top and 2.08 eV below the conduction-band bottom. (0/−2) lies 2.49 eV above the valence-band top and 0.77 eV below the conduction-band bottom. It takes more than one electron at once (negative U), and there the charge −1 lies 0.26 eV higher.", "At a charge of −2, with six unpaired electrons and 95% of the atoms' spin on one Eu, it has 5 O at 2.03 to 2.44 Å, where V had 5 O at 1.58 to 2.03 Å, and lies 0.7 Å off the site, and one O atom has moved 1.1 Å away from the defect's site. At a charge of 0, with six unpaired electrons and 96% of the atoms' spin on one Eu, it has 7 O at 2.20 to 2.57 Å, where V had 5 O at 1.58 to 2.03 Å, and lies 0.9 Å off the site, and one O atom has moved 1.4 Å away from the defect's site. At a charge of +1, with five unpaired electrons and 84% of the atoms' spin on one Eu, it has 7 O at 2.21 to 2.56 Å, where V had 5 O at 1.58 to 2.03 Å, and lies 0.8 Å off the site, and one O atom has moved 1.6 Å away from the defect's site. At a charge of +2, with six unpaired electrons and 96% of the atoms' spin on one Eu, it has 7 O at 2.22 to 2.68 Å, where V had 5 O at 1.58 to 2.03 Å, and lies 0.9 Å off the site, and one O atom has moved 1.9 Å away from the defect's site.", "Formation energy, not settled: 3.69 eV with the Fermi level in mid-gap (2.16 eV at the valence-band top and 2.15 eV at the conduction-band bottom), under the conditions of growth that favour the defect most, with chemical potentials, counted from the elements at 0 K, of −7.82 eV for Eu and −5.98 eV for V, in equilibrium with solid V₃O₇ from the Materials Project and solid EuVO₄ from the Materials Project.", "At a charge of +1 the defect can capture an electron from the conduction-band bottom, which frees 2.08 eV. Its luminescence isn't settled, since its levels aren't, so these numbers are only for information. The atoms then move, by 2.7 amu^½ Å in mass-weighted distance, and give 0.83 eV to phonons, so the emission peaks at 1.25 eV. Of that relaxation, 0.18 eV is the correction for the cell's size, mostly for the ions' polarisation beyond it. The motion and its forces are only those within the cell. By the forces that set off that motion, the phonons' mean energy is 69 meV, and so the Huang–Rhys factor is 12. That makes the band 0.56 eV wide at half its height in the cold, and 0.60 eV at 300 K. The two states' parabolas cross 0.47 eV up, which is the classical barrier to capture without light. Any error in HSE06's gap passes into these energies.", "At a charge of +4 at least one starting structure didn't settle, or rearranged the whole cell, and is left out. Where Eu has a partly filled d or f shell, its levels are less sure, since r²SCAN misplaces such a shell. Spin–orbit coupling is left out, though it is strong in the f shell of Eu.", "These further numbers aren't settled. A state at a charge of +3 isn't counted, since some of the charge is in a band. If it is counted, then by r²SCAN+rVV10's own states, at +4, +3, +2, +1, 0, −1 and −2, (+3/+1) lies 0.42 eV above the valence-band top. A carrier in a wide orbital is counted from its band edge there, and moves with it from r²SCAN to HSE06. The energy of so spread a hole depends on the cell. At its one k-point, the perfect crystal's highest filled level lies 0.00 eV below the valence-band top.", "The remaining notes are on the crystal's structure and ground state.", "The crystal's relaxation began in space group Pmn2_1 with 14 atoms in the primitive cell, and ended within 0.03 Å of the higher symmetry of space group Pmmn.", "The crystal lies 13 meV per atom above another structure of this formula, one from our own calculations in space group P4/n."]}, "run_times": {"this_property": ["Our DFT code, r²SCAN single point, 2 runs (14 atoms): 6 s (48 k-points) and 9 s (224 k-points) on 4 vCPUs (AMD EPYC).", "Our DFT code, r²SCAN single point with band energies (14 atoms, 48 k-points, bands at 97 k-points): 7 s on 16 vCPUs (AMD EPYC).", "Our DFT code, r²SCAN single point with band energies, 3 runs (14 atoms): from 8 s (48 k-points, bands at 31 k-points) to 9 s (120 k-points, bands at 4 k-points) on 4 vCPUs (AMD EPYC), summing to 25 s.", "Our DFT code, HSE06 single point with band energies (14 atoms, 64 k-points, bands at 3 k-points): 49 s on 16 vCPUs (AMD EPYC).", "Our DFT code, r²SCAN DFPT Γ-point phonons, permittivity and Born charges with their ground state (14 atoms, 100 k-points, further k-points of its own for the field's response): 31 s on 16 vCPUs (AMD EPYC).", "pydefect, finite-size charge corrections, 38 runs: 2 to 4 s each on 4 vCPUs, summing to 1.9 min.", "Its runs, timed or not, include those on the perfect crystal, and any on an element, but not those behind its hull of competing phases."]}}